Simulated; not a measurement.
{"formula": "Mn3O2F4", "space_group": "Pmn2_1", "property": "a calculation that gave no result", "of": {"calculation": "magnetocrystalline anisotropy", "settings": {"functional": "r2SCAN", "self-consistent": false}}, "method": {"name": "magnetocrystalline anisotropy, for the crystal as relaxed in r²SCAN+U (U = 1.7 eV on Mn)", "program": "dft"}, "notes": ["The remaining notes are on the crystal's structure and ground state.", "In our tests on five chlorides and bromides, the gap in r²SCAN with a U was up to 1.5 eV too narrow. We have tested no fluoride, whose gap may be several eV too narrow.", "r²SCAN+U can choose the wrong magnetic order, or give one to a crystal that really has none."], "structure": {"cell": {"a": 9.683, "b": 4.693, "c": 4.591}, "sites": [["Mn", "2a", 0, 0.2449, 0], ["Mn", "4b", 0.1742, 0.7087, 0.4646], ["O", "4b", 0.1712, 0.4426, 0.1576], ["F", "2a", 0, 0.5085, 0.6491], ["F", "2a", 0, 0.8991, 0.2861], ["F", "4b", 0.1605, 0.0145, 0.7583]], "relaxed_in": "r²SCAN+U (U = 1.7 eV on Mn)", "starting_structure": "a calculated one from the Materials Project"}, "ground_state": {"method": "r²SCAN+U", "program": "dft", "energy_above_hull_meV_per_atom": 44, "magnetic_order": "ferromagnetic"}, "notes_on_the_results": {"notes": ["The anisotropy is not settled, since the spins' response to spin–orbit coupling comes out unstable. An unstable response may be the method's fault, or the calculated collinear order may be no minimum.", "The remaining notes are on the crystal's structure and ground state.", "Another structure of this formula, one from the Materials Project in space group P4_2/mnm, lies 14 meV per atom below the crystal."]}, "run_times": {"this_calculation": ["r²SCAN single point with force-theorem magnetic anisotropy, stopped by an error, 3 runs (18 atoms, 64 k-points, spin-polarised): 39 to 91 s each on 16 vCPUs (Intel Xeon), summing to 3.2 min."]}}